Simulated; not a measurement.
{"material": "amorphous W₇₉N₂₁", "nominal_atomic_percent": {"N": 21.0, "W": 79.0}, "how_its_cells_were_made": "The learned potential PET-MAD-S 1.6 cooled 6 melts of about 100 atoms (starting temperature 4500 K) at 99 K/ps, with its pressure corrected to DFT's, to 45% of their starting temperature, and then to 300 K in a few ps. VASP, in r²SCAN at one k-point, without spin, then relaxed each glass's atoms and volume at 0 K. Springs keep nitrogen atoms from pairing while a cell is hot, so a real melt might lose that nitrogen as gas. So fast a quench leaves more disorder than a real glass has, and the composition may really crystallise or unmix.", "cell": "Number 6 of 6. One cell's values scatter about the glass's.", "atoms_in_the_cell": {"N": 20, "W": 77}, "structure": {"method": "A learned potential's quench, relaxed in r²SCAN by VASP.", "cubic_cell_side_angstrom": 11.178, "positions_angstrom": {"N": [[11.11, 6.85, 9.81], [4.56, 2.91, 9.35], [0.38, 3.35, 8.56], [1.48, 2.59, 0.94], [5.1, 0.19, 3.5], [2.43, 4.89, 9.5], [3.89, 4.25, 6.16], [1.61, 0.34, 1.99], [10.56, 1.1, 7.09], [7.99, 4.51, 4.92], [3.64, 5.69, 1.28], [4.43, 4.23, 3.25], [11.09, 2.12, 3.37], [4.88, 6.9, 5.08], [5.87, 8.05, 3.0], [10.2, 7.3, 6.01], [7.62, 6.17, 3.06], [7.19, 1.08, 6.77], [6.49, 2.45, 4.47], [9.96, 10.32, 5.48]], "W": [[4.4, 5.13, 9.44], [7.48, 7.82, 1.79], [10.68, 7.76, 7.98], [5.58, 4.29, 7.26], [3.51, 2.21, 5.92], [6.62, 5.96, 5.63], [6.37, 9.95, 8.26], [3.58, 10.41, 4.65], [3.02, 1.61, 8.93], [3.59, 0.25, 1.99], [3.94, 10.8, 7.37], [5.37, 8.69, 6.1], [5.74, 0.72, 5.42], [4.27, 10.53, 10.42], [8.15, 7.87, 6.91], [6.29, 6.85, 8.55], [9.41, 3.49, 3.8], [4.67, 1.93, 0.07], [7.03, 5.8, 10.99], [8.88, 7.25, 4.23], [9.18, 7.37, 10.5], [1.04, 6.06, 6.27], [6.51, 9.76, 3.76], [7.67, 3.03, 6.3], [0.73, 3.45, 5.0], [10.8, 0.28, 2.29], [2.53, 4.0, 1.85], [8.57, 1.05, 8.24], [1.59, 9.5, 2.45], [1.91, 1.35, 3.86], [2.8, 4.77, 4.5], [3.75, 6.32, 6.78], [0.11, 1.3, 9.05], [4.89, 2.26, 3.05], [9.59, 5.32, 5.86], [6.52, 8.87, 10.68], [5.16, 4.41, 1.04], [8.79, 9.72, 9.25], [3.0, 7.8, 4.49], [8.21, 5.08, 8.26], [8.95, 5.4, 1.69], [10.52, 8.0, 1.73], [2.09, 8.79, 6.75], [4.46, 7.13, 0.02], [2.2, 4.06, 7.61], [4.38, 8.93, 1.93], [5.63, 1.52, 8.16], [8.01, 10.38, 5.98], [0.27, 5.79, 0.33], [4.11, 8.32, 8.75], [9.68, 1.08, 11.01], [8.58, 10.14, 0.97], [2.16, 6.79, 2.09], [10.26, 3.08, 7.0], [1.55, 0.78, 6.62], [10.14, 1.15, 4.94], [1.72, 0.77, 11.17], [10.72, 5.17, 8.73], [1.3, 3.53, 10.39], [9.36, 9.67, 3.57], [7.46, 2.71, 1.14], [6.76, 4.22, 3.27], [7.09, 0.65, 10.35], [10.96, 9.87, 10.72], [4.83, 6.36, 2.98], [10.71, 10.25, 7.5], [2.08, 8.51, 11.17], [6.57, 3.47, 9.75], [0.28, 7.69, 4.31], [0.71, 10.16, 4.83], [9.28, 3.83, 10.63], [6.19, 11.07, 1.51], [7.82, 1.3, 3.46], [1.82, 10.13, 9.0], [1.99, 6.86, 9.07], [10.78, 3.17, 1.51], [0.1, 5.44, 3.16]]}}, "density": {"method": "The volume that VASP's r²SCAN gave after the learned potential's quench.", "known_error": "Against 31 measured amorphous metals it was 3% high on average, and its root-mean-square error in a change was 9%.", "g_per_cm3": 17.2}, "resistivity": {"method": "Calculated by the Kubo–Greenwood formula, in r²SCAN without spin, by our plane-wave PAW DFT code, at 500 eV on a shifted 3×3×3 mesh. The formula's delta function is broadened to a half-width of 0.1 eV at 1/e of its height. The conductivity is averaged over the axes. The structure is VASP's relaxed one, with no thermal motion, so the temperature enters only by the Fermi function. Spin–orbit coupling, localisation beyond the cell, and a real sample's impurities, voids and surfaces are left out.", "known_error": "It narrowly missed our bar on 93 measured amorphous metals with under 40% of Mn, Fe and Co. It was about 10% low on average, and the root-mean-square error of the logarithm was 26% (32% among films), against 53% for one constant. By a split made afterwards, the 71 that are based on transition metals give 21% against 28%, with 83% of clearly different pairs in the right order, where our bar is 85%. All ten that measure over 300 µΩ cm came out at 0.4 to 0.7 of that. Only one of the 93 held nitrogen, and none was a boride or phosphide of an early transition metal.", "at_300_k_microohm_cm": 170.0, "at_other_broadenings_microohm_cm": {"0.05 eV": 177.0, "0.2 eV": 170.0, "0.4 eV": 164.0}, "notes_on_the_results": {"cautions": ["Among the checked alloys that were calculated at 100 to 200 µΩ cm, one constant did as well as this method (22%), so a small difference from another such alloy may not be real."]}}, "density_of_states": {"method": "Our sums over the same levels, in r²SCAN without spin, by our plane-wave PAW DFT code, each broadened by exp(−x²/s²) with s = 0.15 eV, and counting both spins.", "known_error": "It wasn't checked against measurements. A measured Sommerfeld coefficient is larger than the bare one, by the electrons' coupling to vibrations and spins.", "at_the_fermi_level_per_ev_and_atom": 0.52}, "run_times": ["r²SCAN ground state and Kubo–Greenwood sums in our DFT code (97 atoms): 184 s on 16 vCPUs (AMD EPYC)."]}